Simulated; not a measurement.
{"formula": "Ca3Zn4Ga2", "space_group": "C2/m", "property": "relaxed structure and formation energy", "method": {"name": "r²SCAN", "program": "dft", "known_error": "On alloys and other crystals with few anions or none in our tests, it missed measured formation enthalpies by 0.05 eV per atom and volumes by 1.5% on average. Its competing phases and elements may have used any of our builds. Put on one zero, their energies agreed within 0.13 meV per atom in nine of ten, but about one magnetic run in fifty ended in another state."}, "notes": ["A learned potential took the relaxation's first steps, and DFT finished it. No distortion of lower symmetry was looked for, except any that an order of spins or orbitals brings, so the crystal may be unstable against one.", "The hull is built from a list of measured and predicted phases of these elements, in the same method. Most of those were relaxed by a learned potential and then loosely by DFT, which in a few left the potential's cell as it was.", "The states at the Fermi level are averaged over about 0.1 eV.", "A label such as Ca1 counts that element's sites, in the structure's order.", "The formation energy is relative to fcc Ca, hcp Zn and α-Ga."], "structure": {"cell": {"a": 10.785, "b": 4.361, "c": 8.609, "beta": 107.76}, "sites": [["Ca", "2a", 0, 0, 0], ["Ca", "4i", 0.3861, 0, 0.6301], ["Zn", "4i", 0.0894, 0, 0.6345], ["Zn", "4i", 0.2828, 0, 0.9318], ["Ga", "4i", 0.2938, 0, 0.2428]], "relaxed_in": "r²SCAN", "before_relaxation": {"source": "a calculated one from the Alexandria database", "space_group": "C2/m", "cell": {"a": 10.892, "b": 4.422, "c": 8.642, "beta": 107.43}, "sites": [["Ca", "2a", 0, 0, 0], ["Ca", "4i", 0.3888, 0, 0.6321], ["Zn", "4i", 0.0907, 0, 0.636], ["Zn", "4i", 0.2887, 0, 0.9368], ["Ga", "4i", 0.2864, 0, 0.2471]]}}, "values": {"formation_energy_eV_per_atom": -0.353, "energy_above_hull_meV_per_atom": 81, "cohesive_energy_eV_per_atom": 2.33, "band_gap_eV": 0.0, "states_at_fermi_level_per_eV_per_atom": 0.44, "unenhanced_sommerfeld_coefficient_mJ_per_K2_per_mol_of_atoms": 1.04, "density_g_per_cm3": 4.49, "volume_Å3_per_atom": 21.43, "magnetic_order": "none", "dimensions_of_bonding": 3, "is_polar": false, "nearest_neighbours_Å": {"Zn–Zn": 2.52, "Zn–Ga": 2.58, "Ca–Zn": 3.08}, "neighbours": {"Ca1": "8 Zn (4 at 3.12, 2 at 3.28 and 2 at 3.56 Å), 2 Ga at 3.22 Å and 4 Ca at 3.74 Å", "Ca2": "6 Zn at 3.08 to 3.22 Å, 4 Ga (1 at 3.18, 1 at 3.29 and 2 at 3.32 Å) and 5 Ca (2 at 3.74, 2 at 3.79 and 1 at 3.80 Å)", "Zn1": "2 Zn at 2.52 and 2.76 Å, 2 Ga at 2.58 Å and 6 Ca at 3.08 to 3.56 Å", "Zn2": "3 Ga (2 at 2.63 and 1 at 2.64 Å), 3 Zn (2 at 2.67 and 1 at 2.76 Å) and 4 Ca (3 at 3.12 and 1 at 3.28 Å)", "Ga": "5 Zn (2 at 2.58, 2 at 2.63 and 1 at 2.64 Å) and 5 Ca at 3.18 to 3.32 Å"}, "lowest_mixture_of_other_formulas": [{"formula": "Ca2Zn3Ga", "space_group": "Cm", "share_of_atoms": 0.667, "formation_energy_eV_per_atom": -0.406, "structure_is_from": "the Materials Project"}, {"formula": "CaZnGa", "space_group": "Imm2", "share_of_atoms": 0.333, "formation_energy_eV_per_atom": -0.49, "structure_is_from": "our own calculations"}], "energy_above_that_mixture_meV_per_atom": 81}, "notes_on_the_results": {"notes": ["Another structure of this formula, one from Alexandria in space group C2/m too but with its atoms arranged differently, lies 59 meV per atom below the crystal. That structure has a formation energy of −0.412 eV per atom and 21.1 Å³ per atom, and is listed with 9 atoms in its primitive cell. On its own mesh of k-points, that structure's gap is zero in r²SCAN.", "No lower state came from starting with parallel spins."]}, "run_times": {"relaxation_and_ground_state": ["The learned potential PET-MAD, first guess at the structure, which DFT may not use (9 atoms): 9 s on 4 vCPUs (AMD EPYC).", "r²SCAN single point, 2 runs (9 atoms): 13 s (192 k-points, light settings) and 21 s (60 k-points, spin-polarised) on 4 vCPUs (Intel Xeon).", "r²SCAN single point, 3 runs (9 atoms): from 8 s (480 k-points) to 11 s (192 k-points, spin-polarised, light settings) on 16 vCPUs, summing to 29 s.", "r²SCAN relaxation (9 atoms, 240 k-points, 6 steps): 15 s on 16 vCPUs (Intel Xeon).", "r²SCAN single point with band energies (9 atoms, 240 k-points, bands at 346 k-points): 26 s on 16 vCPUs (Intel Xeon).", "Together these used 22 vCPU-minutes."]}}